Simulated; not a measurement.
{"formula": "Bi12SiO20", "space_group": "I23", "property": "Pockels effect", "method": {"name": "r²SCAN perturbation theory for χ⁽²⁾, the Raman tensors, the Born charges and the vibrations at Γ, in a clamped cell at 0 K and at low optical frequency", "program": "The DFT code, with our own scripts for combining those by Veithen, Gonze and Ghosez's formula", "known_error": "In our tests on ten bulk crystals with gaps over 1.5 eV in r²SCAN, a main entry was typically 16% from the measured one and 0.6 to 1.3 times it, but three or four times off against films of AlN and GaN, and other entries were rougher."}, "notes": ["r is in Voigt's notation, with x, y and z along a, b and c. Symmetry gives the entries that aren't listed, and all change sign in the inverted crystal.", "Each largest value is over all polarisations of the light and directions of the field. The field's sense, which isn't given, is the one that makes r positive, and its parts' signs follow that.", "A field E changes the refractive index n by −n³rE/2.", "A direction in square brackets is a lattice vector's.", "The tests that give the known error had no compound of Bi.", "The values leave out spin–orbit coupling.", "The remaining notes are on the crystal's structure and ground state.", "A crystal with this formula and space group has been made, but this one began from another, predicted structure, and needn't have the same arrangement of atoms.", "With spin–orbit coupling a gap in r²SCAN is usually too narrow, so it needn't be nearer the real one than the gap without."], "caution": "The crystal's structure or ground state is in some doubt; see the notes after the results.", "values": {"largest_r_pm_per_V": 2.55, "largest_n3r_pm_per_V": 30.5, "largest_n3r_over_the_permittivity_along_the_field_pm_per_V": 0.59, "of_the_largest_r": {"light_polarised": "along [111]", "field": "along [111]", "electrons_part_pm_per_V": 0.21, "ions_part_pm_per_V": 2.34, "clamped_permittivity_along_the_field": 51.4, "vibrations_that_give_most": [{"frequency_cm-1": 33, "part_pm_per_V": 1.47, "kinetic_energy": "92% on Bi"}, {"frequency_cm-1": 240, "part_pm_per_V": -0.57, "kinetic_energy": "95% on O"}, {"frequency_cm-1": 321, "part_pm_per_V": 0.53, "kinetic_energy": "92% on O"}]}, "r_pm_per_V": {"r41": -2.21}, "electrons_parts_pm_per_V": {"r41": -0.18}, "ions_parts_pm_per_V": {"r41": -2.03}, "refractive_index": 2.288}, "measured": ["Measured: refractive index 2.615 (at 515 nm).", "Measured: refractive index 2.54 (single crystal, at 633 nm)."], "structure": {"cell": {"a": 10.3}, "sites": [["Bi", "24f", 0.05, 0.1791, 0.3258], ["Si", "2a", 0, 0, 0], ["O", "8c", 0.092, 0.092, 0.092], ["O", "8c", 0.2388, 0.2388, 0.2388], ["O", "24f", 0.0081, 0.3665, 0.2525]], "relaxed_in": "r²SCAN", "starting_structure": "a calculated one from the Open Quantum Materials Database"}, "ground_state": {"method": "r²SCAN", "program": "dft", "energy_above_hull_meV_per_atom": 16, "magnetic_order": "none"}, "notes_on_the_results": {"notes": ["The electrons' response keeps r²SCAN's own gap, which is about 3.3 eV on its k-mesh, though a mesh can miss the band edges. The cell is clamped, as above its acoustic resonances, so the part that a piezoelectric strain adds is left out.", "An assumed error of 0.06 eV/Å² in the force constants could change the largest r by about 0.27 pm/V.", "The product n³r is largest for about the same light and field as r.", "The ratio of n³r to the clamped permittivity along the field is largest for about the same light and field as r.", "The remaining notes are on the crystal's structure and ground state.", "The crystal lies 16 meV per atom above another structure of this formula, a measured one (COD 1533225) in space group I23 too but with its atoms arranged differently.", "The ground state's band edges weren't searched for again with spin–orbit coupling, so its gap with that may be too wide.", "Without spin–orbit coupling, a wide gap in r²SCAN of an oxide of Bi is typically within about 10% of the measured edge of absorption."]}, "run_times": {"this_property": ["r²SCAN DFPT Raman tensors and χ⁽²⁾ with their ground state (33 atoms, 2×2×2 k-mesh, 3×3×3 k-mesh for the density and further k-points of its own for the field's response): 3.7 min on 16 vCPUs (Intel Xeon).", "r²SCAN DFPT Γ-point phonons, permittivity and Born charges with their ground state (33 atoms, 3×3×3 k-mesh, further k-points of its own for the field's response): 2.9 min on 16 vCPUs (Intel Xeon).", "Together these used 1.8 vCPU-hours."]}}